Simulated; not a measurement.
{"formula": "Hf2BC", "space_group": "Cmcm", "property": "plasma frequency and Fermi velocity", "method": {"name": "r²SCAN", "program": "The DFT code and BoltzTraP2 26.3.1", "known_error": "In our tests on 28 metals, its plasma frequencies missed the measured ones by 13% in the median and were mostly too high, most of all in the magnets Fe and FeSn, at 1.7 and 2.6 times the measured."}, "notes": ["BoltzTraP2 interpolated the bands from 347 irreducible k-points. The sums over the Fermi surface are at 300 K, without spin–orbit coupling. The plasma frequency is Drude's, unscreened. All electrons are taken to have one mean free path λ, which isn't calculated. Correlations that make electrons heavier are left out."], "values": {"plasma_frequency_eV": 4.07, "rms_fermi_velocity_1e5_m_per_s": 5.44, "resistivity_times_mean_free_path_1e-16_ohm_m2": 16.7, "lowest_plasma_frequency_eV": 3.23, "highest_plasma_frequency_eV": 5.09, "resistivity_times_mean_free_path_along_best_axis_1e-16_ohm_m2": 10.9, "resistivity_times_mean_free_path_along_worst_axis_1e-16_ohm_m2": 24.8}, "structure": {"cell": {"a": 3.38, "b": 18.81, "c": 3.232}, "sites": [["Hf", "4c", 0, 0.07, 0.25], ["Hf", "4c", 0, 0.3085, 0.25], ["B", "4c", 0, 0.4736, 0.25], ["C", "4c", 0, 0.1888, 0.25]], "relaxed_in": "r²SCAN", "starting_structure": "a calculated one from the Alexandria database"}, "ground_state": {"method": "r²SCAN", "program": "dft", "energy_above_hull_meV_per_atom": 45, "magnetic_order": "none"}, "notes_on_the_results": {"notes": ["The plasma frequency is 5.09 eV along c, 3.65 along a and 3.23 along b, with a root mean square of 4.07. On their own k-mesh, these sums have 0.27 states per eV and atom at the Fermi level.", "The resistivity times λ is 10.9 × 10⁻¹⁶ Ω m² along c, 20.7 along a and 24.8 along b, with a harmonic mean of 16.7."]}, "run_times": {"this_property": ["r²SCAN single point with band energies (8 atoms, 480 k-points, bands at 134 k-points): 17 s on 4 vCPUs (AMD EPYC).", "r²SCAN single point with band energies, 2 runs (8 atoms, 480 k-points): 11 s (bands at 347 k-points) and 14 s (bands at 320 k-points) on 16 vCPUs (AMD EPYC).", "BoltzTraP2, band interpolation and Boltzmann transport, 2 runs (8 atoms, 4 bands): 3 s (134 irreducible k-points) and 4 s (347 irreducible k-points) on 4 vCPUs (AMD EPYC).", "Together these used 8.3 vCPU-minutes."]}}